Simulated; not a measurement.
{"formula": "Sr4Ru6O18Cl", "space_group": "I23", "property": "relaxed structure and formation energy", "method": {"name": "r²SCAN", "program": "dft", "known_error": "On oxides and halides in our tests, it missed measured formation enthalpies by 0.07 eV per atom and volumes by 1% on average. Its competing phases and elements may have used any of our builds. Put on one zero, their energies agreed within 0.13 meV per atom in nine of ten, but about one magnetic run in fifty ended in another state."}, "notes": ["A learned potential took the relaxation's first steps, and DFT finished it. No distortion of lower symmetry was looked for, except any that an order of spins or orbitals brings, so the crystal may be unstable against one.", "The hull is built from a list of measured and predicted phases of these elements, in the same method. Most of those were relaxed by a learned potential and then loosely by DFT, which in a few left the potential's cell as it was.", "In our tests the cohesive energies of 22 transition metals missed by 0.4 eV per atom on average, and a compound carries its elements' errors in proportion.", "A label such as O1 counts that element's sites, in the structure's order.", "The formation energy is relative to fcc Sr (ferromagnetic in r²SCAN, unlike the real metal; the moments lower that metal by about 8 meV per Sr atom), hcp Ru, Cl₂ molecules and O₂ molecules.", "Our list of phases has no other structure of this formula, so none was compared.", "Without a U, r²SCAN can turn an insulating oxide or halide with moments into a metal.", "The calculation leaves out spin–orbit coupling, which is strong on Ru, and can change or remove the moments, and with them the order and any gap.", "r²SCAN can give a metal moments that are too large, or that the real one lacks, and can choose the wrong order."], "caution": "Some of these results are doubtful; see the notes after them.", "values": {"formation_energy_eV_per_atom": -1.81, "energy_above_hull_meV_per_atom": 0, "cohesive_energy_eV_per_atom": 5.17, "band_gap_eV": 0.0, "states_at_fermi_level_per_eV_per_atom": 0.2, "unenhanced_sommerfeld_coefficient_mJ_per_K2_per_mol_of_atoms": 0.48, "density_g_per_cm3": 5.35, "volume_Å3_per_atom": 13.71, "magnetic_order": "ferrimagnetic", "kind_of_order_is_decided_in_this_method": false, "net_moment_μB_per_formula_unit": 0.83, "dimensions_of_bonding": 3, "is_polar": false, "nearest_neighbours_Å": {"Ru–O": 1.94, "Sr–O": 2.56, "Sr–Cl": 2.97}, "neighbours": {"Sr": "9 O (3 at 2.56, 3 at 2.72 and 3 at 2.95 Å) and 1 Cl at 2.97 Å", "Ru": "6 O (4 at 1.94 and 2 at 1.97 Å) [RuO₆ octahedron, angles 79 to 105°]", "Cl": "4 Sr at 2.97 Å", "O1": "2 Ru at 1.94 Å (101° apart) and 2 Sr at 2.95 Å", "O2": "2 Ru at 1.94 and 1.97 Å (125° apart) and 2 Sr at 2.56 and 2.72 Å"}, "shortest_distances_of_other_pairs_Å": {"Ru–Ru": 2.98, "Sr–Ru": 3.39}, "lowest_mixture_of_other_formulas": [{"formula": "SrRu2O6", "space_group": "P-31m", "share_of_atoms": 0.569, "formation_energy_eV_per_atom": -1.666, "structure_is_from": "the Materials Project"}, {"formula": "Sr5Ru4O15", "space_group": "P-3c1", "share_of_atoms": 0.276, "formation_energy_eV_per_atom": -2.084, "structure_is_by_analogy": true}, {"formula": "RuO2", "space_group": "P4_2/mnm", "share_of_atoms": 0.103, "formation_energy_eV_per_atom": -1.193, "structure_is_from": "the Materials Project"}, {"formula": "SrCl2", "space_group": "Fm-3m", "share_of_atoms": 0.052, "formation_energy_eV_per_atom": -2.853, "structure_is_from": "the Materials Project"}], "energy_above_that_mixture_meV_per_atom": -16}, "structure": {"cell": {"a": 9.264}, "sites": [["Sr", "8c", 0.1851, 0.1851, 0.1851], ["Ru", "12e", 0.1611, 0.5, 0], ["Cl", "2a", 0, 0, 0], ["O", "12d", 0.367, 0, 0], ["O", "24f", 0.023, 0.2881, 0.6644]], "relaxed_in": "r²SCAN", "before_relaxation": {"source": "a calculated one from the Materials Project", "space_group": "I23", "cell": {"a": 9.354}, "sites": [["Sr", "8c", 0.1872, 0.1872, 0.1872], ["Ru", "12e", 0.1635, 0.5, 0], ["Cl", "2a", 0, 0, 0], ["O", "12d", 0.3734, 0, 0], ["O", "24f", 0.0213, 0.2877, 0.6685]]}}, "notes_on_the_results": {"notes": ["The states at the Fermi level are averaged over about 0.1 eV. Its bands overlap so little that this average may be what gives it most of them, so they and the Sommerfeld coefficient are only rough.", "Through its 1 Cl and 9 O, Sr shares faces with 3 Ru, edges with 3 Sr and 3 Ru, and corners with 6 Sr and 3 Ru. Through its 6 O, Ru shares faces with 2 Sr, edges with 2 Sr and 1 Ru, and corners with 2 Sr and 4 Ru (Ru–O–Ru 125°).", "The magnetic order is undecided, since the lowest states are too close to rank with confidence.", "In its magnetic order, a distortion strains the crystal by up to 0.3% and shifts atoms by up to 0.01 Å, which is averaged out in the structure that is given. Before that averaging, Ru has 6 O at 1.93 to 1.98 Å.", "It has no gap, as the valence and conduction bands overlap, by at least 0.17 eV."]}, "run_times": {"relaxation_and_ground_state": ["r²SCAN single point, 3 runs (29 atoms): from 14 s (4×4×4 k-mesh, light settings) to 31 s (3×3×3 k-mesh, spin-polarised) on 4 vCPUs (AMD EPYC), summing to 71 s.", "r²SCAN single point, 17 runs (spin-polarised): from 14 s (29 atoms, 4×4×4 k-mesh, light settings) to 2.5 min (58 atoms, 108 k-points) on 16 vCPUs (AMD EPYC), summing to 9.5 min.", "r²SCAN relaxation, 5 runs: from 22 s (29 atoms, 5×5×5 k-mesh, 9 steps) to 4.1 min (58 atoms, 48 k-points, spin-polarised, 7 steps) on 16 vCPUs (AMD EPYC), summing to 7.5 min.", "r²SCAN single point with band energies, 3 runs (29 atoms, 6×6×6 k-mesh, spin-polarised): from 56 s (bands at 22 k-points) to 89 s (bands at 90 k-points) on 16 vCPUs (AMD EPYC), summing to 3.4 min.", "Together these used 5.5 vCPU-hours."]}}